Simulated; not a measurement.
{"formula": "Ca4Rh", "space_group": "Cmce", "property": "electric field gradients and quadrupole couplings", "method": {"name": "r²SCAN+rVV10", "program": "dft", "known_error": "In our tests on 74 crystals, 83 quadrupole couplings of various elements lay typically 10% from the measured ones, and within 25% four times in five, though small ones can be far off."}, "notes": ["The gradients are for atoms at rest. Vzz is the tensor's principal value of largest size. A coupling is the size of eQVzz/h, for the isotope's tabulated quadrupole moment Q (Stone, IAEA, INDC(NDS)-0833, 2021). A site's number counts its element's sites in the structure's order."], "caution": "Some of these results are doubtful; see the notes after them.", "values": {"sites": {"Ca1": {"Vzz_1e21_V_per_m2": -3.01, "asymmetry": 0.27, "Vzz_axis": "at 23° to its shortest bond (to Rh)", "isotope": "43Ca", "quadrupole_coupling_size_MHz": 2.97, "highest_NQR_line_MHz": 0.632}, "Ca2": {"Vzz_1e21_V_per_m2": -1.78, "asymmetry": 0.06, "Vzz_axis": "towards a neighbouring Rh", "isotope": "43Ca", "quadrupole_coupling_size_MHz": 1.76, "highest_NQR_line_MHz": 0.376}, "Rh": {"Vzz_1e21_V_per_m2": 2.14, "asymmetry": 0.26}}}, "structure": {"cell": {"a": 7.911, "b": 13.605, "c": 6.525}, "sites": [["Ca", "8e", 0.25, 0.0803, 0.25], ["Ca", "8f", 0, 0.1639, 0.7625], ["Rh", "4a", 0, 0, 0]], "relaxed_in": "r²SCAN+rVV10", "starting_structure": "a calculated one from the Alexandria database"}, "ground_state": {"method": "r²SCAN+rVV10", "program": "dft", "energy_above_hull_meV_per_atom": 37, "magnetic_order": "none"}, "notes_on_the_results": {"notes": ["At Rh, a coarser mesh of k-points may change the gradient by up to a quarter, or by 0.04 × 10²¹ V/m² where it is small."]}, "run_times": {"this_property": ["r²SCAN+rVV10 single point with electric field gradients, 2 runs (10 atoms): 19 s (576 k-points) and 21 s (1,152 k-points) on 16 vCPUs (AMD EPYC)."]}}